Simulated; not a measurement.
{"formula": "Sr2NpPuO6", "space_group": "P2_1/c", "property": "orbital make-up of the electronic states", "method": {"name": "r²SCAN+U (U = 1 eV on Np and 1 eV on Pu), with Löwdin's projections of the states", "program": "dft", "known_error": "We haven't tested it with a U on an f shell, and without a U another choice of orbitals often changes a share by 10 to 60% of itself, and typically moves a centre by 0.1 eV, or by 0.3 for an early metal's d and 0.7 for a metal's p."}, "notes": ["The DFT code projects the states on free atoms' orbitals, made orthogonal by Löwdin's method, and our own script averages over energy, so counts and shares are approximate.", "A shell's centre is the mean energy of the middle 80% of its filled states, over all its element's atoms, and its marks are the means around their 10% and 90% points. Its count includes its share of the bonds, so a formally empty shell has one too.", "What a shell has below the lowest energy that is counted, as in the 2s bands of N, O and F, is left out, so its count can be short.", "Energies are from the valence-band top, and states are counted down to −12 eV. A shell may have gaps between its marks, so its centre is a mean and needn't be a level. Weight in a distant band can pull a mark far out, and the centre too.", "The U lowers the filled states of the shell that it acts on and raises the empty ones, so these figures depend on its size.", "In reality the 5f states of Np and Pu are much changed by spin–orbit coupling and by correlation, which are left out, so their figures are only a rough guide.", "The shares of the highest filled and the lowest empty state are means over any states that are degenerate with them. Those within 0.3 eV can differ, since a flatter band nearby can outweigh that state.", "The rest of the states lies in shells that aren't named, such as most elements' outer s, or in no orbital, as between the atoms. Most metals' empty p shells aren't projected on, so their neighbours' counts and shares take in part of that weight.", "The empty d shell of Sr is projected on for the shares, and not for the counts.", "The d shells of Sr, Np and Pu are wide enough to take in part of the neighbours' states, so their weight in the filled states can be too high.", "The remaining notes are on the crystal's structure and ground state.", "The ground state's moments on neptunium and plutonium are the spins alone, without the orbital moments that spin–orbit coupling brings. The real moments on neptunium and plutonium, and their order, may be quite different, or they may vanish.", "r²SCAN+U can choose the wrong magnetic order, or give one to a crystal that really has none."], "caution": "The crystal's structure or ground state is in some doubt; see the notes after the results.", "structure": {"cell": {"a": 5.989, "b": 6.165, "c": 10.477, "beta": 125.06}, "sites": [["Sr", "4e", 0.2408, 0.0471, 0.753], ["Np", "2a", 0, 0, 0], ["Pu", "2d", 0.5, 0, 0.5], ["O", "4e", 0.1424, 0.2035, 0.4395], ["O", "4e", 0.2489, 0.7006, 0.447], ["O", "4e", 0.356, 0.0465, 0.2501]], "relaxed_in": "r²SCAN+U (U = 1 eV on Np and 1 eV on Pu)", "starting_structure": "a calculated one from the Alexandria database"}, "values": {"filled_shells": {"Np 6d": {"electrons_per_atom": 1.5, "centre_eV": -4.02, "lower_mark_eV": -4.7, "upper_mark_eV": -2.8}, "Np 5f": {"electrons_per_atom": 3.8, "centre_eV": -1.01, "lower_mark_eV": -3.4, "upper_mark_eV": -0.2}, "Pu 6d": {"electrons_per_atom": 1.5, "centre_eV": -4.01, "lower_mark_eV": -4.7, "upper_mark_eV": -2.9}, "Pu 5f": {"electrons_per_atom": 4.8, "centre_eV": -1.82, "lower_mark_eV": -3.6, "upper_mark_eV": -0.8}, "O 2p": {"electrons_per_atom": 4.9, "centre_eV": -3.21, "lower_mark_eV": -4.5, "upper_mark_eV": -2.0}}, "shares_within_0.3_eV_of_the_valence_band_top_percent": {"Np 5f": 73, "O 2p": 17, "Pu 5f": 8, "Sr 4d": 1, "Pu 6d": 1, "the rest": 1}, "shares_within_0.3_eV_of_the_conduction_band_bottom_percent": {"Pu 5f": 84, "O 2p": 7, "Np 5f": 5, "Sr 4d": 1, "Np 6d": 1, "the rest": 2}, "shares_of_the_highest_filled_state_percent": {"Np 5f": 61, "O 2p": 26, "Pu 5f": 11, "Sr 4d": 1, "the rest": 2}, "shares_of_the_lowest_empty_state_percent": {"Pu 5f": 81, "Np 5f": 11, "O 2p": 4, "Sr 4d": 3, "the rest": 1}, "other_spins_edge_below_the_valence_band_top_eV": 1.81, "other_spins_edge_above_the_conduction_band_bottom_eV": 1.12, "top_and_bottom_have_opposite_spins": false}, "ground_state": {"method": "r²SCAN+U", "program": "dft", "energy_above_hull_meV_per_atom": 21, "magnetic_order": "ferromagnetic"}, "notes_on_the_results": {"notes": ["The remaining notes are on the crystal's structure and ground state.", "The electrons with a U may settle in several states, and this is the lowest that a search found in this cell."]}, "run_times": {"this_property": ["r²SCAN+U single point with density of states, 2 runs (20 atoms, 60 k-points, 630-point k-mesh for the density of states, spin-polarised): 3.0 to 3.4 min each on 16 vCPUs (Intel Xeon).", "Of these, the runs added for the analysis of the shells (methods run: r²SCAN+U) used 54 vCPU-minutes.", "Of these, the runs added for the analysis of the band edges (methods run: r²SCAN+U) used 47 vCPU-minutes.", "A calculation may also rest on runs that weren't added for it."]}}